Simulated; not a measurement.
{"formula": "C10H10N2S6Zn", "space_group": "C2/c", "property": "band gap", "method": {"name": "HSE06, without phonons or spin–orbit coupling, but for the values that name the coupling", "program": "dft", "known_error": ""}, "notes": ["Coordinates of k are in the reciprocal axes of the conventional cell."], "values": {"band_gap_eV": 3.3, "gap_type": "indirect", "valence_top_at": "zone-boundary point k = (1, 0, 0)", "conduction_bottom_at": "zone-boundary point k = (0.5, 0.5, 0)", "least_direct_gap_eV": 3.34, "least_direct_gap_at": "zone-boundary point k = (0.5, 0.5, 0)", "band_gap_with_spin_orbit_eV": 3.3}, "structure": {"cell": {"a": 13.258, "b": 8.854, "c": 14.413, "beta": 112.42}, "sites": [["N", "8f", 0.0204, 0.0766, 0.3672], ["H", "8f", 0.0563, 0.3547, 0.5836], ["H", "8f", 0.1248, 0.3258, 0.0598], ["H", "8f", 0.1416, 0.1428, 0.1941], ["H", "8f", 0.1827, 0.0216, 0.4393], ["H", "8f", 0.2128, 0.1973, 0.5829], ["Zn", "4e", 0, 0.9321, 0.25], ["C", "8f", 0.0464, 0.2776, 0.5223], ["C", "8f", 0.0541, 0.2614, 0.0563], ["C", "8f", 0.064, 0.1592, 0.132], ["C", "8f", 0.1175, 0.0922, 0.4432], ["C", "8f", 0.1335, 0.1907, 0.5221], ["S", "8f", 0.0841, 0.4581, 0.2666], ["S", "8f", 0.1554, 0.3719, 0.8667], ["S", "8f", 0.1632, 0.1862, 0.784]], "relaxed_in": "r²SCAN+rVV10", "starting_structure": "a measured one from the Crystallography Open Database"}, "ground_state": {"method": "r²SCAN+rVV10", "program": "dft", "energy_above_hull_meV_per_atom": 187, "band_gap_eV": 2.46, "magnetic_order": "none"}, "notes_on_the_results": {"notes": ["Spin–orbit coupling doesn't change the gap in r²SCAN on this structure, and so is taken not to change HSE06's.", "The remaining notes are on the crystal's structure and ground state.", "Its volume ends 5% smaller than in the measured structure from which it began. The calculation leaves out thermal and zero-point expansion."]}, "run_times": {"this_property": ["HSE06 single point with band energies (58 atoms, 15 k-points, bands at 5 k-points): 23 s on 32 vCPUs (AMD EPYC).", "r²SCAN single point, 2 runs (58 atoms): 8 s (15 k-points) and 11 s (63 k-points) on 16 vCPUs (AMD EPYC).", "r²SCAN single point with band energies, 2 runs (58 atoms, 15 k-points): 14 s (bands at 28 k-points) and 18 s (bands at 53 k-points) on 16 vCPUs (AMD EPYC).", "r²SCAN+SOC single point with band energies (58 atoms, 15 k-points, with a search for the band edges over many further k-points): 45 s on 16 vCPUs (Intel Xeon).", "Together these used 38 vCPU-minutes.", "Of these, the runs added for a study of the band edges with spin–orbit coupling (methods run: r²SCAN, r²SCAN+SOC) used 26 vCPU-minutes.", "A calculation may also rest on runs that weren't added for it."]}}